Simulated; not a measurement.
{"formula": "PbTi2O5", "space_group": "Pmmn", "property": "Seebeck coefficient against doping and temperature", "of": {"carriers": "electrons"}, "method": {"name": "Boltzmann equation at a constant relaxation time, on HSE06's bands with spin–orbit coupling, as our own script fitted them to its levels and r²SCAN's", "program": "The DFT code and BoltzTraP2 26.3.1", "known_error": "In our only tests with gaps over 1 eV in r²SCAN, on three oxides and TiCoSb, whose gaps reach 2.2 eV, it fell short of all 14 measured coefficients, typically by a third. Our checks add no k-points between the lines that a note describes, so a value can occasionally be off by several times what they show, above all where many bands cross near an edge, as in a supercell."}, "notes": ["Each mass is that of one parabolic band with as many electrons and the same conductivity or Seebeck coefficient.", "While one sign of carrier conducts, the coefficient depends on how the relaxation time changes with energy, and not on its length. The second set of values has scattering in proportion to the density of states, which in doped crystals missed measurements by more, nearly always falling short, and sometimes had the wrong sign.", "The highest power factor is sought among the dopings of 10¹⁷ to 10²¹ per cm³ that give the coefficient the carriers' own sign, and leave the Fermi level within 0.5 eV of the gap.", "Doping only moves the Fermi level in the static crystal's bands, which is crude at 10²¹ per cm³. Phonon drag and polarons are left out, and whether the crystal can be so doped or so heated isn't calculated.", "The remaining notes are on the crystal's structure and ground state.", "The gap in r²SCAN is typically 20 to 30% too narrow, by our tests."], "caution": "Some of these results are doubtful; see the notes after them.", "values": {"net_doping_per_cm3": [1e+18, 1e+19, 1e+20, 1e+21], "seebeck_coefficient_microvolt_per_K": {"300 K": [-630, -432, -233, -57], "600 K": [-689, -491, -292, -101], "900 K": [-723, -525, -326, -131]}, "seebeck_coefficient_with_scattering_by_density_of_states_microvolt_per_K": {"300 K": [-624, -426, -228, null], "600 K": [-679, -481, -282, -87], "900 K": [-708, -510, -311, -112]}, "seebeck_coefficient_by_axis_microvolt_per_K": {"a": {"300 K": [-630, -431, -233, -57], "600 K": [-690, -491, -293, -102], "900 K": [-724, -526, -328, -133]}, "b": {"300 K": [-630, -432, -234, null], "600 K": [-689, -490, -292, -99], "900 K": [-721, -523, -324, -128]}, "c": {"300 K": [null, null, null, null], "600 K": [null, null, null, null], "900 K": [null, null, null, null]}}, "conductivity_over_relaxation_time_1e18_per_ohm_m_s": {"300 K": [0.019, 0.19, 1.9, 17], "600 K": [0.018, 0.18, 1.8, 16], "900 K": [0.016, 0.16, 1.6, 15]}, "conductivity_over_relaxation_time_by_axis_1e18_per_ohm_m_s": {"a": {"300 K": [0.03, 0.3, 3.0, 27], "600 K": [0.028, 0.28, 2.8, 26], "900 K": [0.026, 0.26, 2.6, 24]}, "b": {"300 K": [0.026, 0.26, 2.6, 24], "600 K": [0.025, 0.25, 2.5, 23], "900 K": [0.023, 0.23, 2.3, 21]}, "c": {"300 K": [null, null, null, null], "600 K": [null, null, null, null], "900 K": [null, null, null, null]}}, "fermi_level_above_the_conduction_band_bottom_eV": {"300 K": [-0.13, -0.07, -0.01, 0.12], "600 K": [-0.31, -0.19, -0.07, 0.11], "900 K": [-0.5, -0.32, -0.14, 0.09]}, "conductivity_mass_in_electron_masses": {"300 K": [1.5, 1.5, 1.5, 1.7], "600 K": [1.6, 1.6, 1.6, 1.7], "900 K": [1.7, 1.7, 1.7, 1.9]}, "seebeck_mass_in_electron_masses": {"300 K": [2.9, 2.9, 2.7, 1.9], "600 K": [2.3, 2.3, 2.2, 1.8], "900 K": [2.0, 2.0, 1.9, 1.7]}, "highest_power_factor_over_relaxation_time_1e10_W_per_m_K2_s": {"300 K": 11, "600 K": 21, "900 K": 28}, "doping_at_that_power_factor_per_cm3": {"300 K": 2e+20, "600 K": 4e+20, "900 K": 6e+20}, "seebeck_coefficient_at_that_power_factor_microvolt_per_K": {"300 K": -172, "600 K": -175, "900 K": -179}, "gap_of_these_bands_eV": 3.74}, "structure": {"origin_choice": 2, "cell": {"a": 3.744, "b": 11.586, "c": 5.071}, "sites": [["Pb", "2a", 0.25, 0.25, 0.1214], ["Ti", "4e", 0.25, 0.5954, 0.3965], ["O", "2b", 0.25, 0.75, 0.5317], ["O", "4e", 0.25, 0.0744, 0.4881], ["O", "4e", 0.25, 0.6158, 0.0637]], "relaxed_in": "r²SCAN", "starting_structure": "a calculated one, made by putting other elements into a structure from the Materials Project or the Crystallography Open Database and relaxing it with the learned potential PET-OMat"}, "ground_state": {"method": "r²SCAN", "program": "dft", "energy_above_hull_meV_per_atom": 39, "magnetic_order": "none"}, "notes_on_the_results": {"notes": ["The bands are r²SCAN's, corrected by a fit to HSE06's own levels at 38 k-points. Near the edges the fit misses a point that is left out of it by about 4 meV, on average.", "The bands have a gap of 3.74 eV, against a gap of 2.73 eV in r²SCAN with spin–orbit coupling.", "Within 0.3 eV of their bottom, the conduction bands have minima at Γ (one valley).", "The sums count the calculated bands' states within 1.2 eV of the band edges, with BoltzTraP2's limit on the Fermi function's argument (fd._FD_XMAX) set to 60. For the second set, our script finds the mean squared velocity at each energy in bins of 0.005 meV, on up to eight randomly shifted k-meshes.", "BoltzTraP2 interpolated the bands from 864 k-points that symmetry leaves distinct, and misses further points near the edges by about 1 meV. The crystal's lattice planes lie up to 11.6 Å apart, so each k-point near a band edge was put on a line of 16 across the zone, at right angles to those planes. As a check, the sums were repeated with lines of half as many, and with a Fourier series that is smoother from one line to the next, each time with other random shifts. That changes the given tables of Seebeck coefficients and conductivities by 4% or less, with a coefficient's size taken as at least 86 μV/K and at most 500. Any that it changes by over 5%, or doesn't give, is null, as is an axis's coefficient wherever its conductivity is. So is any mass or power factor that rests on one, or itself changes by over 10%, or whose best doping isn't settled. The values along an axis are null wherever it conducts under 2% as well as the best, since the fit's errors of a few meV can exceed the bands' own dispersion along it.", "The values without an axis are for grains of all orientations side by side. It can conduct under 5% as well along c as it does at best, so the coefficient there is of little use."]}, "run_times": {"this_property": ["r²SCAN+SOC single point with band energies, 12 runs (16 atoms, 40 k-points): from 13 s (bands at 8 k-points) to 99 s (bands at 96 k-points) on 16 vCPUs, summing to 8.0 min.", "Gaussian-process model of a hybrid's correction to the bands, 3 runs: 2 s each on 4 vCPUs (AMD EPYC), summing to 6 s.", "HSE06+SOC single point with band energies, 2 runs (16 atoms, 18 k-points, light settings): 1.7 min (bands at 12 k-points) and 2.7 min (bands at 18 k-points) on 16 vCPUs (AMD EPYC).", "BoltzTraP2, band interpolation and Boltzmann transport, 3 runs (16 atoms, 9 bands): from 16 s (467 irreducible k-points) to 23 s (864 irreducible k-points) on 4 vCPUs (AMD EPYC), summing to 60 s.", "BoltzTraP2, band interpolation and search for valleys (16 atoms, 9 bands, 197 irreducible k-points): 2 s on 4 vCPUs (AMD EPYC).", "Together these used 3.4 vCPU-hours."]}}